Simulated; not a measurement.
{"formula": "SrTaO2N", "space_group": "Pmn2_1", "property": "Bader charges", "method": {"name": "r²SCAN, with Bader's analysis of the density", "program": "our DFT code", "known_error": "In our tests on over 100 crystals, our DFT code's and VASP's mean charges of an element differed by 0.01 e in the median, and by about 0.3 e at most, in perchlorates, where our DFT code's match a calculation with all the electrons."}, "notes": ["A Bader charge is not an oxidation state: in a salt it's usually smaller, and in an alloy it also counts how the atoms share the space.", "Our own script averages the atoms' charges, and gives any maximum of the density on a bond between two like atoms of a non-metal or metalloid to those atoms.", "The values leave out spin–orbit coupling.", "The remaining notes are on the crystal's structure and ground state.", "The gap in r²SCAN is typically 20 to 30% too narrow, by our tests."], "structure": {"cell": {"a": 7.916, "b": 5.768, "c": 5.748}, "sites": [["Sr", "2a", 0, 0.23, 0], ["Sr", "2a", 0, 0.7669, 0.4982], ["Ta", "4b", 0.2486, 0.2688, 0.493], ["O", "2a", 0, 0.2311, 0.5559], ["O", "2a", 0, 0.7702, 0.9623], ["O", "4b", 0.2262, 0.9979, 0.2665], ["N", "4b", 0.2264, 0.4997, 0.2566]], "relaxed_in": "r²SCAN", "starting_structure": "a calculated one from the Open Quantum Materials Database"}, "values": {"mean_charges_e": {"Sr": 1.6, "Ta": 2.82, "O": -1.38, "N": -1.66}, "mean_basin_volumes_Å3": {"Sr": 15.9, "Ta": 9.3, "O": 12.8, "N": 14.7}}, "ground_state": {"method": "r²SCAN", "program": "our DFT code", "energy_above_hull_meV_per_atom": 0, "magnetic_order": "none"}, "run_times": {"this_property": ["Our DFT code, r²SCAN single point with Bader charges (20 atoms, 150 k-points): 47 s on 4 vCPUs (AMD EPYC)."]}}